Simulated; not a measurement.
{"formula": "SrMgCuGa2", "space_group": "Imm2", "property": "Bader charges", "method": {"name": "r²SCAN, with Bader's analysis of the density", "program": "our DFT code", "known_error": "In our tests on over 100 crystals, our DFT code's and VASP's mean charges of an element differed by 0.01 e in the median, and by about 0.3 e at most, in perchlorates, where our DFT code's match a calculation with all the electrons."}, "notes": ["Sites are numbered by element in the order of the structure's list, and are given only where an element's atoms differ by 0.05 e or more.", "A Bader charge is not an oxidation state: in a salt it's usually smaller, and in an alloy it also counts how the atoms share the space.", "Our own script averages the atoms' charges, and gives any maximum of the density on a bond between two like atoms of a non-metal or metalloid to those atoms.", "Electrons between the atoms, as in an electride, count as an atom's unless the density has a maximum there."], "structure": {"cell": {"a": 4.324, "b": 4.382, "c": 11.047}, "sites": [["Sr", "2a", 0, 0, 0], ["Mg", "2b", 0, 0.5, 0.2478], ["Cu", "2a", 0, 0, 0.6161], ["Ga", "2a", 0, 0, 0.3932], ["Ga", "2b", 0, 0.5, 0.7443]], "relaxed_in": "r²SCAN", "starting_structure": "a calculated one from the Alexandria database"}, "values": {"mean_charges_e": {"Sr": 1.35, "Mg": 1.43, "Cu": -1.07, "Ga": -0.85}, "charges_of_unlike_sites_e": {"Ga1": -1.1, "Ga2": -0.61}, "mean_basin_volumes_Å3": {"Sr": 19.5, "Mg": 7.6, "Cu": 24.6, "Ga": 26.5}}, "ground_state": {"method": "r²SCAN", "program": "our DFT code", "energy_above_hull_meV_per_atom": 78, "magnetic_order": "none"}, "run_times": {"this_property": ["Our DFT code, r²SCAN single point with Bader charges (5 atoms, 864 k-points): 34 s on 4 vCPUs (AMD EPYC)."]}}